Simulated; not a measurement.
{"film": "amorphous In–Ga–Zn oxide (In:Ga:Zn = 1:3:2)", "defect": "an oxygen vacancy", "method": "Plane-wave PAW DFT in VASP 6.6.1, with the potentials In_d, Ga_d_GW, Zn, O and H, at 450 eV, in a periodic amorphous cell of about 72 metal atoms, made self-consistent at the one k-point (¼, ¼, ¼). Each run begins with a rough one in PBEsol, which in a charged cell gives a BRMIX warning, as it starts from neutral atoms. Every run is a single point at a structure that r²SCAN relaxed in our DFT code, in a cell that a learned potential had quenched. A defect's structure is a minimum from a search about one site. It needn't be the lowest there, nor its charge the stable one. The cell has one defect for about 100 O, and a uniform background cancels any charge. Its O are matched to the perfect film's by the least movement, which also names any vacant site, and a distance from the defect is from the nearest of that site and its H. r²SCAN and LAK are meta-GGAs, and HSE06 is a screened hybrid. A shift is a core electron's binding energy, as XPS sees it, less its element's mean in the perfect cell. An initial-state shift has no hole, and is that of the depth of r²SCAN's 1s level, for the metals too. A shift with the hole comes from the cost in total energy of taking an electron from one atom's O 1s, In 3d, Ga 2p or Zn 2p shell and out of the cell, while the valence electrons relax, without spin, and the atoms and the other core electrons are held. That cost less the 1s level's depth is set against its mean over eight O, or two atoms of that metal, drawn at random from the perfect cell, and the difference is added to the initial-state shift. A defect's cell is aligned with the perfect one on the levels of the half of the atoms that lie furthest from the defect. The atoms described are any hydroxyl's O, the nearest metal to any H on metal and, where electrons are trapped, the nearby metal or pair of metals whose spheres gain most s electrons in r²SCAN. Beside an H, those must also match the metals that hold the electrons in our DFT code. If that leaves no O or no metal, the most changed one is added, which is that within 4 Å whose 1s level the defect moves most, up or down. In, Ga and Zn count as bonded to O within 2.65, 2.35 and 2.5 Å, and to H within 2.45, 2.2 and 2.25, and H to O within 1.3.", "film's_making": "The film is modelled by 8 cubic, periodic and stoichiometric cells of 168 atoms, with no surface and no hydrogen of their own. A learned potential cooled each from a melt, at 10 K/ps from 1,900 to 700 K, at no pressure. r²SCAN relaxed the cells to zero pressure, though a cube keeps a shear stress of about 1 GPa, and aged them: it put a vacancy (neutral, and +2) or a proton at each O, or a hydride beside each metal atom, relaxed, undid that and relaxed again, and kept any form that was over 0.04 eV lower with no O–O or metal–metal bond. A wider search can still find lower ones. A sputtered or ALD film isn't made so, and its structure may differ.", "known_errors": "An initial-state shift can have the wrong sign beside a defect: in our first 450 or so defects, r²SCAN's hole added 0.4 to 1.0 eV at a hydroxyl, and took 0.3 to 1.0 eV from a metal with trapped electrons, 0.2 ± 0.1 from a hydride's metal and 0.1 ± 0.2 from an O beside a vacancy. Beside a charged defect that was alone, with no free carriers, the shifts would be roughly 0.2 eV higher for each positive charge and lower for each negative one, which can be 100% of them, and that isn't added. The few drawn atoms leave the zero of the shifts with a hole unsure by about 0.04 eV, or 8% of a shift of 0.5 eV. In five defects' cells, a cutoff of 600 eV or four k-points moved r²SCAN's shifts by at most 0.01 eV, or 2% of their mean size. Between gases, such shifts were within about 5% of those of PySCF with all electrons, though each metal had only two or three gases. No larger cell was tried, and no second code has repeated a film.", "lab_check": "Against hydroxyls' measured O 1s shifts in eight crystalline hydroxides and oxyhydroxides, r²SCAN's were 14% (0.16 eV) off on average, mostly too small, which passes our bar of 25%. LAK's and HSE06's were 12% off. In amorphous InGaZnO₄, ZnGa₂O₄ and ZnAl₂O₄, seven separations of O 1s from a metal's line, less the same in that metal's own oxide, were 92% (0.23 eV) off in r²SCAN, which misses that bar, though the sources themselves scatter by 0.1 to 0.3 eV. The shifts of metal–metal bonds in GaSe and InSe had the right sign and were 33% too small, but are too few for a test. No shift at a vacancy or a hydride was checked.", "series": "XPS shifts: oxygen vacancies in amorphous In–Ga–Zn oxide (In:Ga:Zn = 1:3:2)", "cell": {"name": "cell 6, site 134", "atoms_with_no_defect": "In12 Ga36 Zn24 O96", "side_Å": 12.77, "film's_density_g/cm³": 5.48}, "charge": "0", "metals_about_the_vacant_site_in_the_perfect_film": "Ga2Zn", "atoms_within_4_Å_of_the_defect_or_described_below,_by_their_numbers_in_this_cell,_xyz_in_Å": "the vacant site: 0.00 0.00 0.00; Ga 16: 0.62 -1.14 0.71; Ga 15: -0.35 -0.02 -1.50; Zn 53: -1.83 0.21 0.65; O 107: -2.04 0.86 -1.25; O 138: 2.42 -0.96 0.84; O 164: -1.13 2.50 0.68; O 75: 0.04 -2.87 0.10; Ga 38: 0.76 2.70 0.65; O 97: 1.97 2.04 -0.61; O 159: 1.01 1.72 2.15; O 93: 0.58 -1.22 2.70; O 151: -1.31 -1.36 -2.38; O 146: 0.58 0.83 -2.87; O 155: -2.62 -1.57 0.32; O 129: -2.11 0.56 2.52; Zn 67: -1.78 -2.81 -0.97; In 1: -0.25 0.65 3.58; Ga 22: 1.90 2.09 -2.43; O 99: 2.99 -1.15 -2.08; In 7: -2.48 2.93 -0.90; Zn 55: -3.20 -0.40 -2.35", "atoms": [{"line": "O 1s of atom 75", "is": "the most changed O within 4 Å", "neighbours_(and_how_many_O_each_metal_has)": "Ga at 1.93 Å (3 O), Ga at 1.97 Å (4 O), Zn at 2.10 Å (5 O), In at 2.27 Å (5 O)", "from_the_defect_Å": 2.87, "in_the_perfect_film": "Ga at 1.88 Å (4 O), Ga at 2.00 Å (4 O), Zn at 2.12 Å (5 O), In at 2.29 Å (5 O)", "moved_from_there_Å": 0.05, "initial-state_shift_in_r²SCAN_eV": 0.56, "of_which_the_change_from_the_perfect_film_eV": -0.17, "shift_with_the_hole_eV": {"r²SCAN": 0.28, "LAK": 0.27, "HSE06": 0.28}}, {"line": "Ga 2p of atom 16", "is": "a metal with a share of the trapped electrons", "neighbours": "O at 1.81, 1.93 and 1.99 Å; nearest metal Ga at 2.66 Å", "from_the_defect_Å": 1.48, "in_the_perfect_film": "O at 1.80, 1.82, 1.88 and 1.90 Å; nearest metal In at 3.11 Å", "moved_from_there_Å": 0.32, "s_electrons_gained_in_r²SCAN": 0.07, "initial-state_shift_in_r²SCAN_eV": 0.47, "of_which_the_change_from_the_perfect_film_eV": 0.42, "shift_with_the_hole_eV": {"r²SCAN": -0.02, "LAK": -0.02, "HSE06": 0.0}}, {"line": "Ga 2p of atom 15", "is": "a metal with a share of the trapped electrons", "neighbours": "O at 1.86, 1.87 and 1.92 Å; nearest metal Zn at 2.62 Å", "from_the_defect_Å": 1.54, "in_the_perfect_film": "O at 1.81, 1.83, 1.83 and 1.88 Å; nearest metal Zn at 2.75 Å", "moved_from_there_Å": 0.34, "s_electrons_gained_in_r²SCAN": 0.06, "initial-state_shift_in_r²SCAN_eV": 0.59, "of_which_the_change_from_the_perfect_film_eV": 0.39, "shift_with_the_hole_eV": {"r²SCAN": 0.07, "LAK": 0.07, "HSE06": 0.11}}], "other_atoms_within_4_Å": {"columns": "the atom (and its neighbours), its distance from the defect in Å, its initial-state shift in r²SCAN, and the change in that from the perfect film, in eV", "rows": ["Zn 53 (4 O, was 5 O) 1.95 0.79 0.87", "O 107 (InGaZn2) 2.55 0.11 0.14", "O 138 (In2Ga) 2.73 -0.54 -0.08", "O 164 (InGaZn2) 2.83 0.23 0.10", "Ga 38 (4 O) 2.88 -0.01 0.06", "O 97 (Ga2Zn) 2.90 0.08 0.12", "O 159 (InGa2) 2.93 -0.19 0.09", "O 93 (In2Ga2) 3.02 0.35 -0.05", "O 151 (InGaZn2) 3.04 0.23 -0.06", "O 146 (Ga3) 3.04 0.53 -0.09", "O 155 (GaZn2) 3.07 -0.16 0.12", "O 129 (InGaZn2) 3.33 0.23 0.09", "Zn 67 (5 O) 3.46 0.12 -0.03", "In 1 (6 O) 3.65 -0.05 0.02", "Ga 22 (4 O) 3.73 0.11 0.02", "O 99 (InGaZn) 3.81 -0.50 -0.04", "In 7 (5 O) 3.95 -0.01 0.08", "Zn 55 (5 O) 3.99 -0.01 0.06"]}, "initial-state_shifts_in_r²SCAN_of_the_cell's_95_O": {"mean_change_from_the_perfect_film_of_the_12_within_4_Å_eV": 0.01, "greatest_eV": {"here": 0.86, "at_the_same_sites_in_the_perfect_film": 0.85}, "number_over_+0.8_eV": {"here": 1, "at_the_same_sites_in_the_perfect_film": 1}}, "mean_seconds_for_one_hole_on_16_vCPUs,_with_the_last_two_starting_from_r²SCAN's_orbitals": {"the start in PBEsol": 317, "r²SCAN": 583, "LAK": 516, "HSE06": 2699}, "run_times": ["r²SCAN ground state, with core levels and field gradients, in VASP, 2 runs (167 to 168 atoms): 791 to 1,169 s each on 16 vCPUs (AMD EPYC).", "single points with a core hole in r²SCAN, then LAK, then HSE06, in VASP, 3 runs (167 atoms): 2,648 to 5,957 s each on 16 vCPUs (AMD EPYC, Intel Xeon).", "LAK ground state, with core levels and field gradients, in VASP (167 atoms): 968 s on 16 vCPUs (AMD EPYC).", "HSE06 ground state, with core levels and field gradients, in VASP (167 atoms): 2,247 s on 16 vCPUs (Intel Xeon)."]}